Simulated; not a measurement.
{"formula": "SrCaMgAsP", "space_group": "Cmc2_1", "property": "band gap under pressure", "method": {"name": "r²SCAN+rVV10, from cells of slightly less and more volume with the shape and atoms relaxed, at 0 K", "program": "dft", "known_error": "In our tests of r²SCAN on nine mostly stiff crystals without moments, the gap's dE/d ln V was on average 1.0 eV from the measured one and its dE/dP 7 meV per GPa, though a soft crystal's error per GPa can be many times that."}, "notes": ["The remaining notes are on the crystal's structure and ground state.", "The gap in r²SCAN+rVV10 is typically 20 to 30% too narrow, by our tests."], "structure": {"cell": {"a": 4.305, "b": 16.632, "c": 7.163}, "sites": [["Sr", "4a", 0, 0.2038, 0], ["Ca", "4a", 0, 0.0328, 0.3295], ["Mg", "4a", 0, 0.4041, 0.1667], ["As", "4a", 0, 0.4405, 0.5368], ["P", "4a", 0, 0.168, 0.5753]], "relaxed_in": "r²SCAN+rVV10", "starting_structure": "a calculated one from the Open Quantum Materials Database"}, "values": {"gap_slope_with_pressure_meV_per_GPa": -76.9, "gap_slope_with_log_volume_eV": 3.51, "least_direct_gap_slope_with_log_volume_eV": 2.67, "hydrostatic_bulk_modulus_GPa": 45.7}, "ground_state": {"method": "r²SCAN+rVV10", "program": "dft", "energy_above_hull_meV_per_atom": 1, "band_gap_eV": 1.47, "magnetic_order": "none"}, "notes_on_the_results": {"notes": ["With 2% less and more volume (steps of 0.02 in ln V), and the shape and atoms relaxed, the pressure changes by +0.94 and −0.89 GPa, which is a bulk modulus of 45.7 GPa. Each 1% of volume changes a by 0.18%, b by 0.21% and c by 0.61%.", "The r²SCAN+rVV10 gap changes by −72 meV when squeezed and by +68 meV when stretched, so dE/d ln V is 3.51 eV and dE/dP is −76.9 meV per GPa.", "The least direct gap changes by −54 meV when squeezed and by +53 meV when stretched, so its dE/d ln V is 2.67 eV and its dE/dP is −58.5 meV per GPa."]}, "run_times": {"this_property": ["r²SCAN+rVV10 relaxation in a fixed cell, 8 runs (10 atoms, 162 k-points): from 10 s (1 step) to 33 s (5 steps) on 16 vCPUs (AMD EPYC), summing to 2.7 min.", "r²SCAN+rVV10 single point with band energies, 3 runs (10 atoms, bands at 27 k-points): from 16 s (48 k-points) to 22 s (40 k-points) on 4 vCPUs (AMD EPYC), summing to 55 s.", "Together these used 47 vCPU-minutes."]}}